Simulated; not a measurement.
{"formula": "Ag5Au", "space_group": "Cmmm", "property": "plasma frequency and Fermi velocity", "method": {"name": "r²SCAN", "program": "The DFT code and BoltzTraP2 26.3.1", "known_error": "In our tests on 28 metals, its plasma frequencies missed the measured ones by 13% in the median and were mostly too high, most of all in the magnets Fe and FeSn, at 1.7 and 2.6 times the measured."}, "notes": ["BoltzTraP2 interpolated the bands from 847 irreducible k-points. The sums over the Fermi surface are at 300 K, without spin–orbit coupling. The plasma frequency is Drude's, unscreened. All electrons are taken to have one mean free path λ, which isn't calculated. Correlations that make electrons heavier are left out."], "values": {"plasma_frequency_eV": 8.29, "rms_fermi_velocity_1e5_m_per_s": 13.6, "resistivity_times_mean_free_path_1e-16_ohm_m2": 10.2, "lowest_plasma_frequency_eV": 7.99, "highest_plasma_frequency_eV": 8.58, "resistivity_times_mean_free_path_along_best_axis_1e-16_ohm_m2": 9.79, "resistivity_times_mean_free_path_along_worst_axis_1e-16_ohm_m2": 10.5}, "structure": {"cell": {"a": 4.117, "b": 12.348, "c": 4.087}, "sites": [["Ag", "2a", 0, 0, 0], ["Ag", "4i", 0, 0.3333, 0], ["Ag", "4j", 0, 0.167, 0.5], ["Au", "2c", 0.5, 0, 0.5]], "relaxed_in": "r²SCAN", "starting_structure": "a calculated one from the Alexandria database"}, "ground_state": {"method": "r²SCAN", "program": "dft", "energy_above_hull_meV_per_atom": 3, "magnetic_order": "none"}, "notes_on_the_results": {"notes": ["The plasma frequency is 8.58 eV along b, 8.30 along a and 7.99 along c, with a root mean square of 8.29.", "The resistivity times λ is 9.79 × 10⁻¹⁶ Ω m² along b, 10.2 along a and 10.5 along c, with a harmonic mean of 10.2."]}, "run_times": {"this_property": ["r²SCAN single point with band energies (6 atoms, 400 k-points, bands at 132 k-points): 13 s on 4 vCPUs (AMD EPYC).", "r²SCAN single point with band energies, 4 runs (6 atoms, 400 k-points): from 7 s (bands at 320 k-points) to 12 s (bands at 847 k-points) on 16 vCPUs (AMD EPYC), summing to 37 s.", "BoltzTraP2, band interpolation and Boltzmann transport, 3 runs (6 atoms, 5 bands): from 8 s (318 irreducible k-points) to 11 s (847 irreducible k-points) on 4 vCPUs (AMD EPYC), summing to 29 s.", "Together these used 13 vCPU-minutes."]}}